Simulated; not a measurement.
{"formula": "In2BP3O12", "space_group": "P6_3/m", "property": "an insulator's quasiparticle gap, with spin–orbit coupling", "method": {"name": "G₀W₀ with spin–orbit coupling, starting from the crystal as relaxed in r²SCAN", "program": "dft", "run_in": "G₀W₀ with spin–orbit coupling", "as_run": ["G₀W₀ from r²SCAN, by the DFT code, on the structure that r²SCAN relaxed in the DFT code, with the screening's full dependence on frequency and without phonons. Each band edge is then moved as spin–orbit coupling moves it in r²SCAN."], "by_quantity": ["band gap, least direct gap: G₀W₀ from r²SCAN, plus r²SCAN's shift by spin–orbit coupling"], "in_general": "One step of many-body perturbation theory corrects the band edges, usually r²SCAN's. With elements beyond Ni, each then moves as spin–orbit coupling moves it in r²SCAN. Excitons and phonons are left out. On 23 heavy-atom crystals it missed measured gaps by 0.2 eV on average and 0.9 at worst, mostly too wide. Beyond those, CsF's was 0.8 too narrow. Copper's filled d levels make gaps about 1 eV too narrow, probably partly because our basis is incomplete. The DFT code calculates the quasiparticle levels, and r²SCAN's with and without the coupling. Our own scripts extrapolate the first in plane waves and k-points, interpolate them onto the crystal's denser bands, and add the coupling's effect.", "caveats": ["Leaving out phonons usually makes such a gap too wide, but G₀W₀ itself can fall short here, and the two errors then partly cancel: against measured gaps with the phonons' narrowing removed, G₀W₀ from r²SCAN was 0.3 eV too narrow in MgO and 0.9 in LiF.", "No parameter was fitted to measurement, but r²SCAN is G₀W₀'s usual start here because it came nearest to measured gaps in tests, which may have included this crystal."]}, "notes": ["G₀W₀ from r²SCAN, by the DFT code, on the structure that r²SCAN relaxed in the DFT code, with the screening's full dependence on frequency and without phonons. Each band edge is then moved as spin–orbit coupling moves it in r²SCAN.", "Leaving out phonons usually makes such a gap too wide, but G₀W₀ itself can fall short here, and the two errors then partly cancel: against measured gaps with the phonons' narrowing removed, G₀W₀ from r²SCAN was 0.3 eV too narrow in MgO and 0.9 in LiF."], "values": {"band_gap_by_G₀W₀_plus_r²SCAN's_shift_by_spin–orbit_coupling_in_eV": 7.5, "least_direct_gap_by_G₀W₀_plus_r²SCAN's_shift_by_spin–orbit_coupling_in_eV": 7.5, "excess_of_the_least_direct_gap_over_the_band_gap_by_G₀W₀_plus_r²SCAN's_shift_by_spin–orbit_coupling_in_eV": 0}, "structure": {"cell": {"a": 8.205, "c": 7.8}, "sites": [["In", "4f", "1/3", "2/3", 0.0447], ["B", "2a", 0, 0, 0.25], ["P", "6h", 0.3501, 0.0417, 0.25], ["O", "6h", 0.0612, 0.1878, 0.25], ["O", "6h", 0.1244, 0.5131, 0.25], ["O", "12i", 0.1542, 0.735, 0.5866]], "relaxed_in": "r²SCAN", "starting_structure": "a measured one from the Crystallography Open Database"}, "notes_on_the_results": {"notes": ["Band gap in G₀W₀, with spin–orbit coupling: 7.50 eV, direct, at Γ. Other k-points, in another valley or along a flat band, lie so near an edge in energy that whether the gap is direct is too close to tell. Taken at face value, the valence band is 0.04 eV lower at M than at Γ. Without the coupling the band gap is 7.51 eV. The steps and the error that follow are of that gap.", "In r²SCAN, G₀W₀'s two edge states lie 4.86 eV apart. With bare exact exchange in place of r²SCAN's exchange and correlation they would lie 14.9 eV apart, so screening takes back 7.4 eV. The quasiparticles' weights Z are 0.80 at the top and 0.86 at the bottom.", "Convergence: 27 k-points, with the screening and the empty bands cut off at 100 eV, give an unconverged 7.08 eV. Extrapolating the mesh, from 8 and 27 points, changes that by −0.01 eV. Extrapolating the basis, by runs with harder PAW files and cutoffs of up to 260 eV on a coarser mesh, and by a remainder that is fitted to higher cutoffs in small cells, changes it by +0.44 eV. The numerical error is about ±0.08 eV, mostly from the basis."], "on_the_method": {"caveats": ["The numerical error is about ±0.08 eV, mostly from the basis."], "uncertainty_of_the_calculation": {"band gap": "0.08 eV"}}}, "run_times": {"this_calculation": ["G₀W₀@r²SCAN quasiparticle energies with their ground state, 2 runs (36 atoms): 37 s (2×2×2 k-mesh, 1,149 bands, 100 eV screening cutoff) and 37 s (1 k-point, 2,321 bands, 165 eV screening cutoff) on 16 vCPUs (AMD EPYC).", "G₀W₀@r²SCAN quasiparticle energies with their ground state, 2 runs (36 atoms): 39 s (1 k-point, 4,462 bands, 260 eV screening cutoff) and 42 s (3×3×3 k-mesh, 1,149 bands, 100 eV screening cutoff) on 60 vCPUs (AMD EPYC).", "G₀W₀@r²SCAN quasiparticle energies with their ground state, 2 runs (36 atoms, 1 k-point): 12 s (1,149 bands, 100 eV screening cutoff) and 25 s (1,243 bands, 105 eV screening cutoff) on 4 vCPUs (AMD EPYC).", "r²SCAN single point with band energies (36 atoms, 3×3×3 k-mesh, bands at 5 k-points): 8 s on 4 vCPUs (AMD EPYC).", "r²SCAN+SOC single point with band energies (36 atoms, 3×3×3 k-mesh, with a search for the band edges over many further k-points): 37 s on 16 vCPUs (AMD EPYC).", "Together these used 1.9 vCPU-hours."]}}